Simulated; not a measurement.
{"formula": "PdCuAs", "space_group": "I4mm", "property": "band gap", "method": {"name": "HSE06, without phonons or spin–orbit coupling", "program": "dft", "known_error": "In our tests HSE06 closed several narrow gaps, of up to 0.3 eV, and an optical one of 0.75 eV. A zero can also be false where the real crystal has a lower symmetry."}, "values": {"band_gap_eV": 0.0}, "structure": {"cell": {"a": 3.372, "c": 7.711}, "sites": [["Pd", "2a", 0, 0, 0], ["Cu", "2a", 0, 0, 0.3385], ["As", "2a", 0, 0, 0.6587]], "relaxed_in": "r²SCAN", "starting_structure": "a calculated one from the Alexandria database"}, "ground_state": {"method": "r²SCAN", "program": "dft", "energy_above_hull_meV_per_atom": 131, "band_gap_eV": 0.0, "magnetic_order": "none"}, "run_times": {"this_property": ["HSE06 single point with band energies (3 atoms, 432 k-points, bands at 4 k-points): 11 s on 16 vCPUs (AMD EPYC)."]}}